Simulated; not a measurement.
{"formula": "Nb3Mn8Ga", "space_group": "R3m", "property": "magnetic ground state among collinear orders", "method": {"name": "r²SCAN", "program": "dft", "known_error": "On metals of V to Ni other than oxides and halides in our tests, it told rightly whether a magnet has a net moment or is an antiferromagnet in 82 of 96, made strong magnets' net moments 14% too large on average, and gave moments to 13 of 22 that have no magnetic order. Its competing phases and elements may have used any of our builds. Put on one zero, their energies agreed within 0.13 meV per atom in nine of ten, but about one magnetic run in fifty ended in another state."}, "notes": ["The moments are spins alone, and a site's is that within a sphere whose radius is about 0.4 of its atom's shortest bond.", "A label such as Nb1 counts that element's sites, in the structure's order.", "Plain r²SCAN's moments in the antiferromagnetic metals that we tested were about right where the measured ones are large, but 1 to 2 μB too high where those are about 2 μB or less. Plain r²SCAN also gives moments, small or large, to many metals that have no magnetic order."], "caution": "Some of these results are doubtful; see the notes after them.", "values": {"magnetic_order": "antiferromagnetic", "kind_of_order_is_decided_in_this_method": true, "net_moment_μB_per_formula_unit": 0.0, "site_moments_μB": {"Nb1": [0.35, -0.35], "Nb2": [0.04, -0.04], "Nb3": [0.08, -0.08], "Mn1": [2.76, -2.76], "Mn2": [2.83, -2.83], "Mn3": [2.98, -2.98, 2.84, -2.84], "Mn4": [2.91, -2.91, 2.67, -2.67]}, "list_of_orders": [{"order": "the ground state's order (spins opposed in all of the Mn1–Mn3 pairs at 2.43 Å and 2/3 of the Mn2–Mn4 pairs at 2.44 Å)", "energy_meV_per_magnetic_atom": -182}, {"order": "spins opposed in 2/3 of the Mn1–Mn3 pairs at 2.43 Å, 2/3 of the Mn2–Mn4 pairs at 2.44 Å and all of the Mn4–Nb3 pairs at 2.84 Å", "energy_meV_per_magnetic_atom": -129}, {"order": "spins opposed in all of the Mn1–Mn3 pairs at 2.43 Å, all of the Mn2–Mn4 pairs at 2.44 Å and all of the Mn4–Nb3 pairs at 2.84 Å (0.5 μB on only 2/3 of the Nb)", "energy_meV_per_magnetic_atom": -122}, {"order": "Mn opposed to Nb (spins opposed in none of the Mn1–Mn3 pairs at 2.43 Å, none of the Mn2–Mn4 pairs at 2.44 Å and all of the Mn4–Nb3 pairs at 2.84 Å) (0.8 μB on Nb and 1.7 to 2.3 μB on Mn)", "energy_meV_per_magnetic_atom": 0}]}, "structure": {"cell": {"a": 5.006, "c": 23.681}, "sites": [["Nb", "3a", 0, 0, 0], ["Nb", "3a", 0, 0, 0.123], ["Nb", "3a", 0, 0, 0.4953], ["Mn", "3a", 0, 0, 0.3086], ["Mn", "3a", 0, 0, 0.809], ["Mn", "9b", 0.164, 0.836, 0.8933], ["Mn", "9b", 0.168, 0.832, 0.3921], ["Ga", "3a", 0, 0, 0.6204]], "relaxed_in": "r²SCAN", "starting_structure": "a calculated one from the Alexandria database"}, "ground_state": {"method": "r²SCAN", "program": "dft", "energy_above_hull_meV_per_atom": 95}, "notes_on_the_results": {"notes": ["By their coarse meshes of k-points, the list's energies can be several meV off.", "Another structure of this formula, one built by analogy with a form of Nb₃Mn₈Al, in space group P3m1, lies 29 meV per atom below the crystal.", "Spins are opposed in all of the Mn1–Mn3 pairs at 2.43 Å and in 2/3 of the Mn2–Mn4 pairs at 2.44 Å.", "This is the lowest state found from 68 collinear starts. The list's distances and energies, per Mn, are from rougher runs with fewer k-points, on one structure close to the final one. With the two compared states relaxed and with the full k-points, this state lies 80 meV per Mn below the state that parallel spins led to. Some spins of a parallel start turned over by themselves, so there is no relaxed parallel state to compare with. The list leaves out further states, from −122 up.", "In its magnetic order, a distortion strains the crystal by up to 1.6% and shifts atoms by up to 0.09 Å, which is averaged out in the structure that is given."]}}